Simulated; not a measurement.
{"series": "Reduction of Ti(IV) with n × fluoride, at a net charge of +1, to Ti(III), with no proton", "what_changes": "the number of ligands, n", "about": "These values are gathered from the members' own records, and the series may have further members that aren't given here. A pair of members is compared in the methods that have both. The methods disagree on it if two put it in opposite orders, each by more than any stated margin, and it's otherwise too close to tell if one is within that margin. Signs are counted likewise. A percentage is null where the mean size is within the margin. Agreement between methods doesn't show that they're right.", "quantities": [{"quantity": "standard potential against the hydrogen electrode, in V, with 12 outer waters", "methods_and_checks": ["Single points in def2-TZVPD and SMD water, with any CCSD(T) in a local approximation (DLPNO) and near its basis limit, on B3LYP-D4's structures and vibrations of the lowest forms that a learned potential proposed, at 25 °C. Any CCSD(T) has ωB97M-V's outer waters. All methods share their arrangements, which scatter by about 6 kJ/mol a solute, so small differences between members may be chance. Against 76 potentials that were measured, or follow from measured constants, ωB97M-V's values with 12 outer waters were 0.20 V off on average (34% of their mean size), with a mean error of +0.12. The other methods' average misses were: PBE0-D3(BJ) 0.19, r²SCAN-D4 0.31, CCSD(T) 0.08 (on 12). Between like-charged cases that differ only in the ion or the ligand, the 104 changes were off by 35% of their measured mean size, and 96% of the 83 of 0.2 V or more had the right sign. Within one oxidation state, the 46 changes were off by 14% of their measured mean size, and 100% of the 35 of 0.2 V or more had the right sign. The check of ωB97M-V, whose marks were 0.3 V, 50% and 85%, was passed."], "members": [{"member": "n = 1", "note": "[TiOF(H₂O)₄]⁺ + e⁻ ⇌ [TiF(OH)₂(H₂O)₃].", "ωB97M-V": -0.3, "PBE0-D3(BJ)": -0.38, "r²SCAN-D4": -0.83}, {"member": "n = 3", "note": "[TiF₃(H₂O)₃]⁺ + e⁻ ⇌ [TiF₃(H₂O)₃].", "ωB97M-V": 0.27, "PBE0-D3(BJ)": 0.12, "r²SCAN-D4": -0.43}], "agreement": {"margin": 0.05, "all methods": {"on_each_member's_sign": {"agree": 1, "disagree": 1}, "on_each_pair's_order": {"agree": 1, "disagree": 0}}, "PBE0-D3(BJ) against ωB97M-V": {"on_each_member's_sign": {"agree": 2, "disagree": 0}, "on_each_pair's_order": {"agree": 1, "disagree": 0}, "mean_difference": -0.115, "mean_absolute_difference_as_percent_of_the_mean_size": 40.4, "mean_absolute_difference_in_changes_between_members_as_percent_of_their_mean_size": 12.3}, "r²SCAN-D4 against ωB97M-V": {"on_each_member's_sign": {"agree": 1, "disagree": 1}, "on_each_pair's_order": {"agree": 1, "disagree": 0}, "mean_difference": -0.615, "mean_absolute_difference_as_percent_of_the_mean_size": 215.8, "mean_absolute_difference_in_changes_between_members_as_percent_of_their_mean_size": 29.8}}}, {"quantity": "standard potential against the hydrogen electrode, in V, with no outer waters", "methods_and_checks": ["Single points in def2-TZVPD and SMD water, with any CCSD(T) in a local approximation (DLPNO) and near its basis limit, on B3LYP-D4's structures and vibrations of the lowest forms that a learned potential proposed, at 25 °C. Each species' form was chosen by ωB97M-V, allowing for outer waters, and so needn't be its lowest without them, or in another method. Against 76 potentials that were measured, or follow from measured constants, ωB97M-V's values with no outer waters were 0.47 V off on average (83% of their mean size), with a mean error of +0.43. The other methods' average misses were: PBE0-D3(BJ) 0.36, r²SCAN-D4 0.27, LC-ωPBE-D3(BJ) 0.44, CCSD(T) 0.29 (on 12). Between like-charged cases that differ only in the ion or the ligand, the 104 changes were off by 29% of their measured mean size, and 99% of the 83 of 0.2 V or more had the right sign. Within one oxidation state, the 46 changes were off by 18% of their measured mean size, and 100% of the 35 of 0.2 V or more had the right sign. The check of ωB97M-V, whose marks were 0.3 V, 50% and 85%, was missed."], "members": [{"member": "n = 1", "note": "[TiOF(H₂O)₄]⁺ + e⁻ ⇌ [TiF(OH)₂(H₂O)₃].", "ωB97M-V": -0.21, "PBE0-D3(BJ)": -0.48, "r²SCAN-D4": -0.87, "LC-ωPBE-D3(BJ)": -0.34}, {"member": "n = 3", "note": "[TiF₃(H₂O)₃]⁺ + e⁻ ⇌ [TiF₃(H₂O)₃].", "ωB97M-V": 0.37, "PBE0-D3(BJ)": 0.06, "r²SCAN-D4": -0.44, "LC-ωPBE-D3(BJ)": 0.28}], "agreement": {"margin": 0.05, "all methods": {"on_each_member's_sign": {"agree": 1, "disagree": 1}, "on_each_pair's_order": {"agree": 1, "disagree": 0}}, "PBE0-D3(BJ) against ωB97M-V": {"on_each_member's_sign": {"agree": 2, "disagree": 0}, "on_each_pair's_order": {"agree": 1, "disagree": 0}, "mean_difference": -0.29, "mean_absolute_difference_as_percent_of_the_mean_size": 100.0, "mean_absolute_difference_in_changes_between_members_as_percent_of_their_mean_size": 6.9}, "r²SCAN-D4 against ωB97M-V": {"on_each_member's_sign": {"agree": 1, "disagree": 1}, "on_each_pair's_order": {"agree": 1, "disagree": 0}, "mean_difference": -0.735, "mean_absolute_difference_as_percent_of_the_mean_size": 253.4, "mean_absolute_difference_in_changes_between_members_as_percent_of_their_mean_size": 25.9}, "LC-ωPBE-D3(BJ) against ωB97M-V": {"on_each_member's_sign": {"agree": 2, "disagree": 0}, "on_each_pair's_order": {"agree": 1, "disagree": 0}, "mean_difference": -0.11, "mean_absolute_difference_as_percent_of_the_mean_size": 37.9, "mean_absolute_difference_in_changes_between_members_as_percent_of_their_mean_size": 6.9}}}]}